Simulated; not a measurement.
{"formula": "Hf2NiIr", "space_group": "P2_1/m", "property": "Mössbauer parameters", "of": {"nucleus": "193Ir"}, "method": {"name": "r²SCAN", "program": "dft", "known_error": "These runs use's own PAW data, which differ from the ground state's."}, "notes": ["Spin–orbit coupling is left out, which can move the gradients at and beside Hf and Ir. In our tests it moved some heavy elements' by next to nothing, and Bi's in Bi₂Se₃ by over half."], "structure": {"cell": {"a": 5.221, "b": 4.206, "c": 6.524, "beta": 107.73}, "sites": [["Hf", "2e", 0.2103, 0.25, 0.4309], ["Hf", "2e", 0.2216, 0.25, 0.9324], ["Ni", "2e", 0.6774, 0.25, 0.3011], ["Ir", "2e", 0.674, 0.25, 0.7872]], "relaxed_in": "r²SCAN", "starting_structure": "a guess, made by putting other elements into another crystal's structure, and relaxing or resizing it with learned potentials"}, "values": {"sites": {"Ir": {"isomer_shift_mm_per_s": 2.42, "quadrupole_splitting_mm_per_s": 3.86, "Vzz_1e21_V_per_m2": 25.0, "asymmetry": 0.05, "Vzz_axis": "along c"}}}, "ground_state": {"method": "r²SCAN", "program": "dft", "energy_above_hull_meV_per_atom": 0, "magnetic_order": "none"}, "notes_on_the_results": {"notes": ["The parameters are for atoms at rest. Velocities are for the γ ray of 73 keV. The splitting has the sign of eQVzz, for the ground level's tabulated quadrupole moment Q of +751 mb (Stone, IAEA, INDC(NDS)-0833, 2021).", "By Löwdin's projections in the DFT code, Ir's d orbitals hold 8.03 electrons, and dxy + dx²−y² − (dxz + dyz)/2 − dz² is −0.03, with z along the axis of Vzz. These counts move charge from anions to cations, so they compare only between sites with like neighbours, and to about 0.03 electron. A positive imbalance makes Vzz more positive, but uneven p orbitals, which aren't counted, often outweigh it.", "The isomer shift is against Ir metal, from the density at the nucleus by a straight line that is fitted to the measured shifts of 7 sites. So few sites make the known error itself unsure, and five of them are complex ions, which we calculated in salts of our own choice."]}, "run_times": {"this_property": ["r²SCAN single point with electric field gradients (8 atoms, 2,808 k-points): 53 s on 16 vCPUs (Intel Xeon).", "r²SCAN single point with electric field gradients on a coarser k-mesh as a check (8 atoms, 1,404 k-points): 45 s on 16 vCPUs (Intel Xeon).", "r²SCAN single point (8 atoms, 616 k-points): 21 s on 16 vCPUs (AMD EPYC).", "Together these used 32 vCPU-minutes."]}}